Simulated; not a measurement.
{"material": "amorphous Fe₅₉B₂₇Nb₁₄", "nominal_atomic_percent": {"B": 27.0, "Fe": 59.0, "Nb": 14.0}, "how_its_cells_were_made": "The learned potential PET-OMat-S 1.0 cooled 4 melts of about 100 atoms (starting temperature 2900 to 3200 K) at 79 to 89 K/ps, with its pressure corrected to DFT's, to 45% of their starting temperature, and then to 300 K in a few ps. VASP, in r²SCAN at one k-point, with collinear spin from a ferromagnetic start, then relaxed each glass's atoms and volume at 0 K. So fast a quench leaves more disorder than a real glass has, and the composition may really crystallise or unmix.", "cell": "Number 3 of 4. One cell's values scatter about the glass's.", "atoms_in_the_cell": {"B": 26, "Fe": 58, "Nb": 14}, "structure": {"method": "A learned potential's quench, relaxed in r²SCAN by VASP.", "cubic_cell_side_angstrom": 10.241, "positions_angstrom": {"B": [[6.06, 7.33, 8.11], [10.21, 5.41, 7.54], [5.37, 6.49, 3.92], [7.17, 8.07, 5.45], [0.53, 2.16, 6.83], [8.62, 2.14, 0.84], [7.69, 2.48, 2.23], [4.48, 4.63, 7.32], [7.11, 6.01, 0.24], [9.71, 6.6, 3.65], [7.2, 0.94, 7.94], [3.27, 2.72, 9.99], [3.38, 5.7, 0.76], [5.06, 7.35, 2.31], [6.73, 0.9, 6.25], [1.66, 8.08, 0.15], [5.94, 0.33, 3.92], [3.58, 7.62, 6.31], [7.78, 4.61, 5.36], [1.93, 3.62, 9.37], [10.16, 1.31, 8.36], [6.62, 3.75, 2.59], [4.33, 3.66, 5.92], [0.87, 3.53, 2.7], [1.86, 9.98, 4.4], [2.96, 0.01, 8.01]], "Fe": [[3.05, 9.52, 6.05], [3.91, 2.59, 7.71], [8.34, 2.22, 9.12], [0.93, 8.06, 4.34], [7.73, 6.26, 6.92], [7.81, 9.95, 4.88], [5.47, 2.05, 2.92], [1.58, 6.81, 6.31], [8.72, 5.24, 9.09], [6.13, 5.31, 8.7], [5.79, 4.45, 4.37], [1.9, 1.75, 8.33], [9.19, 8.04, 5.5], [4.84, 3.94, 1.32], [6.32, 8.4, 3.58], [9.17, 3.67, 6.59], [4.97, 1.78, 5.33], [3.74, 0.44, 3.85], [7.06, 7.98, 1.31], [7.17, 9.06, 7.2], [10.07, 4.08, 0.76], [2.45, 1.62, 5.78], [3.48, 1.71, 1.61], [6.36, 1.63, 0.75], [0.39, 2.91, 4.79], [2.13, 8.15, 8.13], [3.87, 6.47, 7.96], [9.83, 7.51, 7.82], [7.46, 4.0, 0.64], [7.74, 7.52, 9.25], [3.73, 4.62, 9.33], [1.65, 1.55, 3.21], [4.04, 0.9, 9.66], [7.6, 6.46, 4.27], [5.18, 0.7, 7.57], [3.72, 5.66, 5.36], [1.42, 5.27, 4.16], [9.88, 8.07, 0.09], [3.25, 7.6, 1.4], [5.38, 9.43, 5.55], [5.16, 7.04, 10.19], [5.61, 3.03, 9.36], [0.08, 3.47, 8.59], [4.59, 8.74, 7.86], [6.45, 5.74, 2.23], [9.76, 5.66, 5.52], [8.87, 6.26, 1.32], [1.07, 9.89, 9.39], [9.65, 1.83, 2.58], [8.91, 9.84, 8.54], [3.47, 8.97, 9.87], [8.78, 1.22, 6.63], [5.59, 6.95, 6.04], [3.86, 5.61, 2.77], [9.04, 0.07, 0.62], [7.39, 0.31, 2.43], [2.32, 4.0, 1.27], [10.04, 0.34, 4.35]], "Nb": [[4.84, 9.69, 1.82], [3.39, 7.89, 3.96], [9.14, 8.62, 2.73], [7.63, 2.29, 4.5], [6.54, 3.25, 6.96], [0.68, 9.91, 6.71], [0.91, 1.83, 0.47], [1.4, 5.91, 9.38], [6.44, 9.76, 9.69], [1.62, 9.56, 2.01], [3.24, 3.37, 3.84], [1.18, 6.48, 1.97], [1.99, 4.22, 6.86], [8.9, 4.43, 3.17]]}}, "density": {"method": "The volume that VASP's r²SCAN gave after the learned potential's quench.", "known_error": "Against 31 measured amorphous metals it was 3% high on average, and its root-mean-square error in a change was 9%.", "g_per_cm3": 7.45}}